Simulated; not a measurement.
{"property": "XPS core-level shifts at a defect", "host": "monoclinic HfO₂", "formula": "HfO2", "space_group": "P2_1/c", "defect": "Sc on a site of Hf next to W on a site of Hf", "symbol": "Sc_Hf–W_Hf(+1)", "charge": 1, "series": ["Core-level shifts of Sc in monoclinic HfO₂", "Core-level shifts of W in monoclinic HfO₂", "Core-level shifts of the host's atoms around a guest on a site of Hf next to W on a site of Hf in monoclinic HfO₂"], "method": "Every value is calculated by DFT, and not measured, in the plane-wave PAW program VASP 6.6.1. The cell has 144 sites, on a lattice from r²SCAN in our DFT code, with one mean-value k-point, a cutoff of 410 eV and the PAW files Hf_sv_GW, O, Sc_sv and W_sv. The start is the lowest state of this charge in an earlier search of many sites, shapes and spins, in r²SCAN and HSE06. Its relaxation is in the meta-GGA r²SCAN, as a closed shell. That state's bonds, charges and core levels are used to choose at most three atoms, within 5.5 Å of the defect. On that structure, r²SCAN, the screened hybrid HSE06 and the GGA PBEsol give each one's binding energy as the difference of two total energies (ΔSCF), without and with a whole core hole. Its electron leaves the cell, the valence electrons relax, and the atoms and the other core electrons are held. The hole has no spin, and there is no spin–orbit coupling. Such an energy holds a constant of the PAW file, so only its shift is given, from a reference in the same supercell. Our own code aligns each cell with the perfect one by its far atoms' core levels, and takes out the potential of a charged defect's images, as Kumagai and Oba's point charges (Phys. Rev. B 89, 195205) in the crystal's calculated static permittivity. Bader charges are from critic2, with the smooth valence density summed in the whole density's basins, so they can differ from all-electron ones. The warm-ups start from neutral atoms' density, which in a charged cell draws a harmless warning from VASP's mixer (BRMIX).", "definitions": "A positive shift is to a higher binding energy. It's that between two peaks of one sample, with one Fermi level, in the limit of few defects. A defect that moves the Fermi level also moves all the peaks together, which isn't counted. A charged defect's own potential is counted, with no screening by free carriers or by a nearby defect of the other sign. The initial-state part is from the Kohn–Sham core level in the ground state, and the screening part is the rest, which is negative where the electrons screen the hole better than at the reference. The final state is the one that an SCF with a closed shell reached, and there are no satellites, widths or intensities. Few atoms lie beside a dilute defect, so a shift doesn't show that its peak could be seen. A small v is a vacancy.", "lab_check": "This method missed its lab check, whose mark was a mean miss of 25%. On 36 shifts of a host's atom with one or two known bonds changed, r²SCAN's mean miss was 0.63 eV, or 56% of the measured shifts' mean size (59% in HSE06 and 52% in PBEsol). Of the 34 that were measured at 0.3 eV or more, it gave 33 the right sign and 1 almost no shift, but it gave the smaller shift of Si–H in silicon the wrong sign. All are lines of O, C, Si, Ge or As, so no metal's line was checked, and none was measured at a lone defect in a bulk crystal. They are of the same bond at a surface, at an interface or in a film, where its strain, screening and charge differ. Our shift was too large in 13 of the 14 where our defect was charged (mostly O–H), and too small in 15 of the 22 where it was neutral. On 6 shifts between two forms of a guest, mostly in heavily doped or implanted samples, r²SCAN's mean miss was 2.55 eV (89%), with every sign right. Most of that miss is from two shifts in SiO₂ between forms of opposite charge, which it made about 2.5 times too large.", "known_error": "In our tests in r²SCAN, a cell about twice as large moved 35 shifts at 16 charged defects by a mean 0.02 eV (1.5% of their mean size) and at most 0.08, and 12 shifts at 6 neutral ones by a mean 0.04 eV (6%) and at most 0.15, at a deep defect in silicon. A cutoff of 600 eV with harder PAW files for the light elements moved 20 shifts by a mean 0.01 eV (0.7%). Like atoms' core levels in the perfect cells differ by up to 0.04 eV, and mostly by under 0.01, so a shift of under 0.1 eV means little. Searching 61 defects again, with three times the random moves, found a lower state at 7 of their 183 stable charges (4%).", "lines": [{"line": "Sc 2p", "atom": "Sc1", "which": "the defect's own Sc", "neighbours_in_r²SCAN": "7 O at 2.04 to 2.30 Å", "Bader_charge_in_r²SCAN_e": 2.12, "against": "the line of Sc_Hf(-1) in the same crystal", "shift_eV": {"r²SCAN": 0.58, "HSE06": 0.61, "PBEsol": 0.55}, "agreement_between_methods": "The three methods agree on the sign. They span 0.06 eV, or 10% of their mean size.", "parts_in_r²SCAN_eV": {"initial_state": 0.61, "screening": -0.03}, "alignment_and_images_included_in_r²SCAN_eV": 0.35, "reference_sites_in_r²SCAN": [{"neighbours": "7 O at 2.06 to 2.32 Å", "Bader_charge_e": 2.11}], "shift_in_r²SCAN_in_a_cell_of_288_sites_eV": 0.55}, {"line": "W 4f", "atom": "W2", "which": "the defect's own W", "neighbours_in_r²SCAN": "7 O at 1.86 to 2.21 Å", "Bader_charge_in_r²SCAN_e": 3.04, "against": "the line of W_Hf(+2) in the same crystal", "shift_eV": {"r²SCAN": -0.28, "HSE06": -0.28, "PBEsol": -0.27}, "agreement_between_methods": "The three methods agree on the sign. They span 0.01 eV, or 4% of their mean size.", "parts_in_r²SCAN_eV": {"initial_state": -0.29, "screening": 0.01}, "alignment_and_images_included_in_r²SCAN_eV": -0.25, "reference_sites_in_r²SCAN": [{"neighbours": "7 O at 1.87 to 2.19 Å", "Bader_charge_e": 3.05}], "shift_in_r²SCAN_in_a_cell_of_288_sites_eV": -0.26}, {"line": "O 1s", "atom": "O3", "which": "the O whose bonds the defect changes most, or one of several such, which is on or near a site of its own, 1.9 Å from the nearest part of the defect", "neighbours_in_r²SCAN": "1 W at 1.86 Å, 1 Hf at 2.18 Å and 1 Sc at 2.30 Å", "Bader_charge_in_r²SCAN_e": -1.14, "against": "the line of O on the same kind of site in the perfect crystal", "shift_eV": {"r²SCAN": 0.82, "HSE06": 0.87, "PBEsol": 0.77}, "shift_from_the_mean_line_of_all_its_sites_eV": {"r²SCAN": 0.58, "HSE06": 0.61, "PBEsol": 0.54}, "agreement_between_methods": "The three methods agree on the sign. They span 0.10 eV, or 12% of their mean size.", "parts_in_r²SCAN_eV": {"initial_state": 1.26, "screening": -0.44}, "alignment_and_images_included_in_r²SCAN_eV": 0.11, "reference_sites_in_r²SCAN": [{"share": 0.5, "neighbours": "4 Hf at 2.14 to 2.25 Å", "Bader_charge_e": -1.35, "shift_from_the_mean_eV": 0.24}, {"is_this_atom's": true, "share": 0.5, "neighbours": "3 Hf at 2.04 to 2.14 Å", "Bader_charge_e": -1.29, "shift_from_the_mean_eV": -0.24}], "shift_in_r²SCAN_in_a_cell_of_288_sites_eV": 0.83}], "structure_in_r²SCAN": {"shape": "One Sc lies on a 7-fold site of Hf, with 7 O at 2.04 to 2.30 Å. One W lies on a 7-fold site of Hf, with 7 O at 1.86 to 2.21 Å. Those two atoms are 3.31 Å apart.", "largest_force_eV_per_Å": 0.03, "triplet_above_the_closed_shell_at_this_structure_and_k_point_eV": 3.02, "nearest_and_most_shifted_atoms": {"columns": "atom, x, y and z (Å from the defect's middle), Bader charge (e), and initial-state shift (eV; Hf 4f, O 1s, Sc 2p and W 4f) from its own site in the perfect crystal, or for one of the defect's own atoms from its reference", "rows": ["Sc1 -1.214 0.226 -1.100 +2.12 +0.61", "W2 1.214 -0.226 1.101 +3.04 -0.29", "O3 -0.292 0.850 0.913 -1.14 +1.26", "O4 0.126 -1.605 1.764 -1.16 +1.53", "O5 0.595 -0.798 -0.686 -1.20 +0.79", "O6 1.864 1.163 2.404 -1.26 +0.87", "O7 -0.042 1.755 -1.783 -1.29 -0.10", "O8 2.758 -1.249 0.227 -1.28 +0.78", "O9 -1.863 -1.246 -2.503 -1.35 -0.05", "O10 -2.702 1.366 -0.041 -1.36 +0.08", "O11 2.329 -1.209 2.699 -1.29 +0.64", "O12 2.288 1.300 -0.083 -1.32 +0.38", "O13 -2.282 -1.333 0.140 -1.34 +0.05", "O14 -2.383 1.306 -2.726 -1.34 -0.06", "Hf15 -0.785 2.386 -3.665 +2.65 +0.05", "Hf16 -3.410 -2.335 -1.504 +2.65 +0.10", "Hf17 -1.659 2.415 1.557 +2.66 +0.36"]}, "references": {"Sc_Hf(-1)": "One Sc lies on a 7-fold site of Hf, with 7 O at 2.06 to 2.32 Å.", "W_Hf(+2)": "One W lies on a 7-fold site of Hf, with 7 O at 1.87 to 2.19 Å."}, "primitive_cell_Å": ["5.1136 0.0000 -0.0068", "0.0000 5.1816 0.0000", "-0.8647 0.0000 5.2237"], "supercell_matrix": [[-1, 2, -1], [1, 2, 1], [2, -1, -1]], "nearest_image_Å": 12.4}, "run_times": ["r²SCAN relaxation in VASP, with core levels and a triplet's single point, 3 runs (144 atoms): 632 to 991 s each on 16 vCPUs (AMD EPYC, Intel Xeon).", "r²SCAN relaxation of the perfect cell in VASP, with core levels and Bader charges (144 atoms): 341 s on 16 vCPUs (AMD EPYC).", "r²SCAN single point in VASP, and its Bader charges in critic2, 4 runs (144 atoms): 242 to 365 s each on 16 vCPUs (AMD EPYC, Intel Xeon).", "r²SCAN single points without a core hole and with each, in VASP, from a semilocal warm-up, 4 runs (144 atoms): 600 to 1,236 s each on 16 vCPUs (AMD EPYC, Intel Xeon).", "HSE06 single point without a core hole, in VASP, from a semilocal warm-up, 4 runs (144 atoms): 1,089 to 1,769 s each on 16 vCPUs (AMD EPYC, Intel Xeon).", "HSE06 single point with a core hole, in VASP, from a semilocal warm-up, 7 runs (144 atoms): 1,254 to 2,298 s each on 16 vCPUs (AMD EPYC, Intel Xeon).", "PBEsol single points without a core hole and with each, in VASP, from a semilocal warm-up, 4 runs (144 atoms): 336 to 1,495 s each on 16 vCPUs (AMD EPYC, Intel Xeon).", "PBEsol single point without a core hole, in VASP, from a semilocal warm-up (144 atoms): 222 s on 16 vCPUs (AMD EPYC).", "r²SCAN relaxation in VASP, with core levels and a triplet's single point, 3 runs (288 atoms): 3,074 to 4,425 s each on 32 vCPUs (AMD EPYC, Intel Xeon).", "r²SCAN relaxation of the perfect cell in VASP, with core levels (288 atoms): 740 s on 32 vCPUs (AMD EPYC).", "r²SCAN single points without a core hole and with each, in VASP, from a semilocal warm-up, 4 runs (288 atoms): 1,194 to 5,657 s each on 32 vCPUs (AMD EPYC, Intel Xeon)."]}